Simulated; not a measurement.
{"formula": "Ca2ScOsO6", "space_group": "P2_1/c", "property": "Mössbauer parameters", "of": {"nucleus": "189Os"}, "method": {"name": "r²SCAN", "program": "dft", "known_error": "These runs use the DFT code's usual PAW data, as the ground state did."}, "notes": ["The parameters are for atoms at rest. Velocities are for the γ ray of 36.2 keV. The coupling is eQVzz, for the ground level's tabulated quadrupole moment Q of +860 mb (Stone, IAEA, INDC(NDS)-0833, 2021).", "The hyperfine field rests on the calculated magnetic order, leaves out its orbital and dipolar parts, which can be as large, and isn't given as a value. It has hardly been tested at this nucleus, and may be several times off.", "The isomer shift is against a source of ¹⁸⁹Ir, from the density at the nucleus by a straight line that is fitted to the measured shifts of 5 sites. So few sites, none of them in an alloy, make the known error itself unsure, and three of them are complex ions, which we calculated in salts of our own choice. We haven't compared this nucleus's calculated couplings with measured ones.", "Spin–orbit coupling is left out, which can move the gradients at and beside Os. In our tests it moved some heavy elements' by next to nothing, and Bi's in Bi₂Se₃ by over half.", "The gradients are those of the magnetic state, whose order, uneven filling of the orbitals or slight distortion can give a site a gradient or an asymmetry that the structure's symmetry forbids.", "The gradient at Os depends on how its open d shell is filled, which spin–orbit coupling, left out here, can change. In our tests on four salts of Fe with nearly degenerate d orbitals, the splittings were mostly 1.6 to 3 times too large.", "The remaining notes are on the crystal's structure and ground state.", "With spin–orbit coupling a gap in r²SCAN is usually too narrow, so it needn't be nearer the real one than the gap without.", "The magnetic orders were compared without spin–orbit coupling, which is strong on Os, and can change which is lowest.", "r²SCAN can choose the wrong magnetic order, or give one to a crystal that really has none."], "caution": "The crystal's structure or ground state is in some doubt; see the notes after the results.", "values": {"sites": {"Os": {"isomer_shift_mm_per_s": -0.12, "quadrupole_coupling_mm_per_s": -1.52, "Vzz_1e21_V_per_m2": -2.14, "asymmetry": 0.35, "Vzz_axis": "at 33° to its shortest bond (to O)", "contact_hyperfine_field_T": null}}}, "structure": {"cell": {"a": 5.449, "b": 5.615, "c": 9.495, "beta": 124.85}, "sites": [["Ca", "4e", 0.2627, 0.0529, 0.7497], ["Sc", "2a", 0, 0, 0], ["Os", "2d", 0.5, 0, 0.5], ["O", "4e", 0.1652, 0.0299, 0.2581], ["O", "4e", 0.2573, 0.6963, 0.0476], ["O", "4e", 0.3579, 0.2118, 0.0501]], "relaxed_in": "r²SCAN", "starting_structure": "a calculated one from the Materials Project"}, "ground_state": {"method": "r²SCAN", "program": "dft", "energy_above_hull_meV_per_atom": 0, "magnetic_order": "antiferromagnetic"}, "notes_on_the_results": {"notes": ["At Os the calculation gives a contact hyperfine field of size 105.1 T.", "By Löwdin's projections in the DFT code, Os's d orbitals hold 5.70 electrons, and dxy + dx²−y² − (dxz + dyz)/2 − dz² is −0.01, with z along the axis of Vzz. These counts move charge from anions to cations, so they compare only between sites with like neighbours, and to about 0.03 electron. A positive imbalance makes Vzz more positive, but uneven p orbitals, which aren't counted, often outweigh it.", "The remaining notes are on the crystal's structure and ground state.", "Without a U, the gap in r²SCAN of a compound with moments on an open d shell can be several times too narrow."]}, "run_times": {"this_property": ["r²SCAN single point with electric field gradients (20 atoms, 168 k-points, spin-polarised): 3.0 min on 4 vCPUs (Intel Xeon).", "r²SCAN single point (20 atoms, 168 k-points, spin-polarised): 57 s on 16 vCPUs (AMD EPYC).", "Together these used 27 vCPU-minutes."]}}